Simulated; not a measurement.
{"material": "amorphous B₅₅Si₂₄N₂₁ at 2.446 g/cm³", "family": "covalent amorphous films", "design": {"base": "B", "second": "N", "second_percent": 21, "third": "Si", "third_percent": 24, "fourth": null, "fourth_percent": 0, "packing": 91}, "nominal_atomic_percent": {"B": 55.0, "N": 21.0, "Si": 24.0}, "method": "One cell of this glass, which learned potentials quenched from the melt and DFT then relaxed. One cell's values scatter about the glass's. Springs hindered gas molecules from forming while it was hot, and where there is Si they also hinder any O from bonding to C or H. The density is an input. So fast a quench leaves far more dangling bonds than a real film has, and the composition may really crystallise or unmix. VASP then calculated the cells in r²SCAN+rVV10 at one k-point, without spin. A cell counts as relaxed if no force is over 0.15 eV/Å. A learned potential proposes how the ions follow a strain or a field, and directions in which it slides are pinned. That can leave one cell's modulus a fifth too high. The moduli are Voigt's averages, an upper bound. Neighbours are counted within 0.4 Å of the sum of their covalent radii but not across four-membered rings, and their means are over the atoms other than hydrogen. The mean bond length averages each kind of bond's median, and leaves out bonds to hydrogen. The formation energy is from the elements' crystals and molecules, whose runs had their own cutoff and k-meshes, with no correction. The electrons' responses are plain r²SCAN's. The spectrum is of independent electrons on a finer mesh, with the empty bands raised by HSE06's shift. The index is at 633 nm, from ε∞ in a finite field, with that spectrum's dispersion. A defect's absorption can pull a cell's index below √ε∞.", "check_against_measurements": {"summary": "Against measurements on deposited films, at their measured densities, this method's mean error, and its root-mean-square error in a change, were: Young's modulus 15% high and 31% (9 cases, and 4 with no value); index 31% high and 76% (10 cases, and 7 with no value); dielectric constant κ 4% low and 23% (13 cases, and 1 with no value). Over amorphous materials of all sorts, they were 1% high and 2% for 50 bond lengths, and 1% high and 13% for 53 coordination numbers. The index did no better than predicting no change. No formation energy or thermal conductivity was compared.", "properties": {"Young's modulus": {"bar": "missed, with an error in a change of 31%, against a bar of 22% and 143% for predicting no change", "least_change_taken_as_resolved": "37%"}, "dielectric constant κ": {"bar": "missed, with an error in a change of 23%, against a bar of 15% and 40% for predicting no change", "least_change_taken_as_resolved": "27%"}, "mean bond length": {"bar": "missed, with an error in a change of 2.7% among films, against a bar of 2% and 22% for predicting no change", "least_change_taken_as_resolved": "4%"}, "mean coordination number": {"bar": "missed, with an error in a change of 13% (15% among films), against a bar of 10% and 69% for predicting no change", "least_change_taken_as_resolved": "17%"}}, "failed": {"refractive index": "an error in a change of 76%, against a bar of 3.5% and 18% for predicting no change"}}, "caution": "Some of these results are doubtful; see the notes after them.", "atoms_in_the_cell": {"B": 55, "N": 21, "Si": 24}, "density_g_per_cm3": 2.446, "youngs_modulus_gpa": 205.014, "mean_coordination": 4.3, "mean_bond_length_angstrom": 1.832, "formation_energy_ev_per_atom": -0.133, "pressure_gpa": -1.79, "bulk_modulus_gpa": 139.374, "shear_modulus_gpa": 81.689, "failures": [], "structure_from_the_learned_potential": {"cubic_cell_side_angstrom": 10.199, "positions_angstrom": {"B": [[6.546, 3.06, 1.142], [6.636, 6.948, 7.694], [0.602, 1.579, 9.978], [6.98, 7.41, 1.798], [8.197, 2.878, 0.65], [5.106, 1.831, 6.172], [0.94, 0.003, 9.389], [9.513, 6.402, 7.693], [4.305, 8.51, 1.251], [1.91, 2.551, 0.515], [8.982, 10.092, 7.328], [2.67, 1.4, 6.133], [0.063, 8.729, 2.06], [6.392, 3.651, 7.383], [1.255, 10.124, 2.117], [0.756, 1.525, 1.592], [2.754, 6.044, 1.659], [3.442, 7.427, 2.499], [5.764, 9.7, 5.392], [5.018, 3.727, 0.721], [3.886, 4.898, 1.068], [5.867, 8.039, 8.806], [3.288, 6.117, 10.046], [4.316, 5.905, 2.453], [1.932, 0.571, 0.521], [5.199, 2.302, 0.012], [5.215, 0.913, 9.431], [9.292, 1.523, 0.808], [6.033, 7.71, 0.383], [8.42, 9.682, 4.903], [6.874, 10.127, 4.174], [9.606, 5.638, 1.102], [0.536, 9.204, 3.6], [6.462, 6.469, 9.383], [8.732, 4.3, 6.632], [2.443, 6.82, 6.881], [8.317, 6.438, 2.271], [4.18, 7.72, 9.82], [7.313, 1.553, 4.024], [4.852, 7.544, 6.466], [4.986, 5.065, 6.712], [9.804, 7.194, 1.538], [3.41, 3.146, 1.044], [7.411, 2.573, 5.367], [9.109, 4.295, 0.065], [1.258, 2.803, 4.622], [3.315, 3.69, 5.635], [9.462, 0.375, 9.661], [5.291, 7.301, 2.109], [0.389, 0.478, 5.528], [7.106, 8.993, 0.95], [2.869, 7.605, 0.792], [4.179, 8.37, 8.26], [1.279, 0.31, 7.806], [8.858, 6.269, 3.901]], "N": [[3.588, 7.597, 7.115], [8.448, 0.055, 8.651], [8.131, 6.842, 5.031], [7.671, 4.279, 7.618], [9.844, 9.961, 4.528], [0.111, 0.416, 6.927], [1.825, 6.827, 5.58], [5.753, 6.31, 6.614], [6.318, 2.657, 6.332], [1.594, 1.296, 5.093], [1.9, 3.916, 5.404], [9.872, 5.224, 6.782], [2.593, 0.649, 7.315], [8.275, 9.325, 6.325], [3.765, 2.343, 5.905], [10.154, 5.365, 4.024], [5.101, 4.24, 7.907], [5.522, 8.268, 5.436], [4.286, 4.747, 5.522], [8.539, 3.483, 5.47], [5.142, 0.384, 6.339]], "Si": [[1.897, 5.661, 8.652], [0.968, 5.258, 2.338], [1.209, 8.642, 0.373], [3.987, 1.747, 2.671], [2.501, 0.18, 3.809], [2.183, 8.006, 4.154], [8.815, 9.744, 1.262], [6.002, 2.854, 3.139], [4.012, 0.314, 0.784], [0.907, 5.374, 5.534], [8.05, 5.369, 8.938], [0.044, 6.826, 9.532], [6.783, 9.813, 9.311], [5.057, 5.109, 9.432], [9.637, 3.5, 4.117], [4.221, 0.115, 7.882], [6.13, 9.224, 2.576], [6.395, 6.791, 4.935], [0.703, 3.68, 9.494], [7.912, 4.478, 1.852], [5.165, 5.02, 3.984], [8.315, 7.61, 6.684], [1.794, 3.033, 2.545], [8.579, 2.154, 2.583]]}}, "structure_relaxed_by_dft": {"cubic_cell_side_angstrom": 10.199, "positions_angstrom": {"B": [[6.715, 3.163, 1.237], [6.761, 6.813, 7.751], [0.682, 1.639, 9.885], [6.951, 7.472, 1.786], [8.383, 3.036, 0.696], [5.083, 1.811, 6.212], [0.967, 0.056, 9.359], [9.521, 6.351, 7.658], [4.301, 8.496, 1.214], [1.979, 2.634, 0.528], [9.018, 10.073, 7.303], [2.679, 1.372, 6.127], [10.191, 8.865, 1.973], [6.381, 3.589, 7.491], [1.216, 10.173, 2.075], [0.843, 1.572, 1.484], [2.709, 6.033, 1.701], [3.409, 7.442, 2.5], [5.757, 9.659, 5.446], [5.03, 3.692, 0.801], [3.935, 4.938, 1.102], [6.015, 8.103, 8.601], [3.201, 6.089, 10.085], [4.298, 5.934, 2.488], [1.994, 0.614, 0.473], [5.521, 2.309, 0.036], [5.305, 0.943, 9.418], [9.382, 1.648, 0.753], [5.99, 7.792, 0.377], [8.456, 9.648, 4.87], [6.856, 10.085, 4.23], [9.655, 5.803, 1.078], [0.559, 9.189, 3.544], [6.445, 6.471, 9.458], [8.737, 4.194, 6.7], [2.46, 6.774, 6.854], [8.227, 6.409, 2.272], [4.011, 7.775, 9.832], [7.153, 1.515, 4.173], [4.937, 7.518, 6.613], [4.995, 5.025, 6.758], [9.621, 7.311, 1.719], [3.443, 3.121, 1.179], [7.385, 2.51, 5.479], [9.352, 4.366, 0.107], [1.265, 2.725, 4.535], [3.273, 3.671, 5.649], [9.48, 0.467, 9.626], [5.275, 7.343, 2.104], [0.403, 0.454, 5.502], [7.083, 9.048, 0.936], [2.785, 7.591, 0.827], [4.222, 8.296, 8.286], [1.281, 0.299, 7.773], [8.777, 6.157, 3.885]], "N": [[3.606, 7.535, 7.125], [8.488, 0.084, 8.628], [8.104, 6.799, 5.009], [7.697, 4.145, 7.735], [9.873, 9.931, 4.496], [0.118, 0.424, 6.893], [1.815, 6.792, 5.548], [5.845, 6.221, 6.67], [6.288, 2.627, 6.424], [1.618, 1.256, 5.066], [1.858, 3.875, 5.368], [9.838, 5.175, 6.775], [2.608, 0.575, 7.283], [8.327, 9.271, 6.307], [3.748, 2.334, 5.928], [10.069, 5.269, 3.997], [5.078, 4.218, 7.979], [5.548, 8.226, 5.51], [4.26, 4.735, 5.579], [8.527, 3.396, 5.531], [5.124, 0.358, 6.382]], "Si": [[1.869, 5.653, 8.618], [0.916, 5.214, 2.329], [1.151, 8.673, 0.285], [4.022, 1.66, 2.667], [2.536, 0.136, 3.83], [2.198, 8.006, 4.168], [8.7, 9.981, 1.389], [5.921, 2.886, 3.232], [4.064, 0.333, 0.749], [0.876, 5.321, 5.499], [8.09, 5.4, 8.876], [0.019, 6.88, 9.526], [6.852, 9.808, 9.254], [4.989, 5.138, 9.476], [9.544, 3.354, 4.113], [4.215, 0.068, 7.894], [6.133, 9.27, 2.61], [6.366, 6.766, 4.985], [0.808, 3.648, 9.398], [7.636, 4.961, 1.017], [5.113, 5.043, 4.037], [8.357, 7.588, 6.632], [1.78, 3.037, 2.559], [8.263, 2.073, 2.504]]}}, "notes_on_the_results": {"known_limit": "A later test found that the cells of amorphous B₅₅Si₂₄N₂₁ at 2.446 g/cm³ (a packing of 91) have partly unmixed. On average, N is 39% of the atoms in a cell's richer half and 3% in the other, where a random mix would give about 28% and 14%. The means over the cells may therefore depend on their size, and needn't be a uniform film's. "}, "run_times": ["melt and quenches on learned NEPs in LAMMPS, and an anneal on PET-MAD-S 1.6, 6 runs (100 atoms): 4,373 to 6,270 s each on 4 vCPUs (AMD EPYC, Intel Xeon).", "r²SCAN+rVV10 relaxation in VASP, 6 runs (100 atoms): 474 to 744 s each on 16 vCPUs (AMD EPYC, Intel Xeon).", "r²SCAN response to a field in VASP (100 atoms): 1,481 s on 16 vCPUs (Intel Xeon).", "r²SCAN+rVV10 force constants in VASP (100 atoms): 449 s on 16 vCPUs (Intel Xeon).", "r²SCAN+rVV10 elastic constants in VASP, 6 runs (100 atoms): 659 to 1,401 s each on 16 vCPUs (AMD EPYC, Intel Xeon).", "HSE06 levels in VASP, 4 runs (100 atoms): 60 to 103 s each on 16 vCPUs (AMD EPYC).", "r²SCAN optical spectrum in VASP, 4 runs (100 atoms): 214 to 312 s each on 16 vCPUs (AMD EPYC).", "r²SCAN response to a field in VASP, with no result, 3 runs: 1,584 to 3,351 s each on 16 vCPUs (AMD EPYC, Intel Xeon)."]}